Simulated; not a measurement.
{"formula": "Cd", "space_group": "P6_3/mmc", "property": "the elastic constants, and the bulk, shear and Young's moduli", "method": {"name": "small strains, starting from the crystal as relaxed in BLYP", "program": "our DFT code", "run_in": "BLYP", "as_run": ["Our DFT code strained the relaxed crystal, in BLYP."], "in_general": "The cell is strained slightly along each independent direction, its atoms are relaxed, and the elastic constants are read from the stresses, in the ground state's own method and magnetic order. The moduli are Hill's means for a dense polycrystal at 0 K. They say how a perfect crystal gives at first, and nothing of when it yields or breaks. Our DFT code, VASP or ABINIT gives the forces and stresses, and our own scripts fit the constants to them. Outside our DFT code they also relax the atoms, and they correct VASP's stress for its cutoff."}, "notes": ["Our DFT code strained the relaxed crystal, in BLYP."], "caution": "Some of these results are doubtful; see the notes after them.", "structure": {"cell": {"a": 3.059, "c": 6.729}, "sites": [["Cd", "2c", "1/3", "2/3", 0.25]], "relaxed_in": "BLYP", "starting_structure": "a measured one from the Crystallography Open Database"}, "values": {"bulk_modulus_in_GPa": null, "shear_modulus_in_GPa": null, "Young's_modulus_in_GPa": null}, "notes_on_the_results": {"notes": ["Stiffness: a strain of about 2% moves atoms by up to 0.73 Å, too far for the stresses to be taken as linear in it, so there are no reliable elastic constants. The crystal is very soft along that motion, or unstable. Atoms of the site Cd move furthest, one of them roughly along [1−10], under the strain ε₁ = +0.5%, ε₂ = +1.5%, ε₄ = +1.5%, ε₅ = −2.6%, ε₆ = +1.7% (x along a and y in the plane of a and b).", "A linear fit to the stresses all the same gives, in GPa, C₁₁ = −14.4, C₁₂ = 11.1, C₁₃ = 7.3, C₃₃ = 14.2, C₄₄ = 0.8 (atoms relaxed under strains of about 2%, x along a and y in the plane of a and b). By those the crystal would be mechanically unstable. These numbers may be far off, and don't count as results."]}, "run_times": {"this_calculation": ["Our DFT code, BLYP relaxation in a fixed cell for the elastic constants, 2 runs (2 atoms, 8,748 k-points, 1 step): 4 to 5 s each on 4 vCPUs (AMD EPYC).", "Our DFT code, BLYP relaxation in a fixed cell for the elastic constants, 2 runs (2 atoms, 8,748 k-points): 45 s (8 steps) and 59 s (11 steps) on 16 vCPUs (AMD EPYC).", "Together these used 28 vCPU-minutes."]}}